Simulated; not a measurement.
{"formula": "Ba2Ir3O9", "space_group": "I23", "property": "dilute substitutional solute", "of": {"solute": "Cu"}, "method": {"name": "r²SCAN supercell, relaxed in a fixed cell and corrected for its strain", "program": "dft", "known_error": "In pure non-magnetic metals, plain r²SCAN missed 22 measured heats of solution by 0.13 eV on average and up to 0.5, 32 changes of volume by 0.6 Å³ and up to 3.8, with transition metals' the worst, and 18 bindings with a vacancy by 0.07 eV and up to 0.2, and all three heats at saturation were 0.3 to 0.7 eV too high; no compound was checked; no magnet was checked in this functional."}, "notes": ["An element's sites are numbered in the order in which the structure lists them.", "The values leave out spin–orbit coupling.", "The remaining notes are on the crystal's structure and ground state.", "Without a U, r²SCAN can turn an insulating oxide or halide with moments into a metal.", "The magnetic orders were compared without spin–orbit coupling, which is strong on Ir, and can change which is lowest.", "r²SCAN can give a metal moments that are too large, or that the real one lacks, and can choose the wrong order."], "caution": "The crystal's structure or ground state is in some doubt; see the notes after the results.", "values": {"replaces": "Ir", "heat_of_solution_from_its_element_eV": 0.67, "chemical_potential_of_the_replaced_atom_for_that_heat_from_its_element_eV": -0.7, "heat_of_solution_at_saturation_eV": 1.11, "change_of_volume_Å3_per_solute_atom": -1.5, "solute_moment_μB": 0.6}, "structure": {"cell": {"a": 9.455}, "sites": [["Ba", "8c", 0.1893, 0.1893, 0.1893], ["Ir", "12e", 0.3435, 0.5, 0], ["O", "12d", 0.3594, 0, 0], ["O", "24f", 0.0154, 0.3433, 0.7053]], "relaxed_in": "r²SCAN", "starting_structure": "a calculated one from the Materials Project"}, "ground_state": {"method": "r²SCAN", "program": "dft", "energy_above_hull_meV_per_atom": 0, "magnetic_order": "antiferromagnetic"}, "notes_on_the_results": {"notes": ["One atom of Cu took the place of one of Ir or Ba or O in an antiferromagnetic supercell of 56 atoms that repeats every 8.2 Å, and the atoms were relaxed in the fixed cell. Each of 16 unlike sites was calculated.", "Its heat of solution on Ir is 0.67 eV, counted from fcc Cu (space group Fm-3m). That is for the growth of the host that favours the solute most, with a chemical potential, counted from the element at 0 K, of −0.70 eV for Ir, in equilibrium with O₂ gas at 1000 K and 1 bar and solid Ba₂IrO₅ from Alexandria. The heat would be 0.68 eV on Ir, 0.69 eV on Ir, 0.75 eV on Ir, 2.08 eV on Ba, 2.15 eV on Ba, 2.94 eV on O1, 2.94 eV on O1, 2.95 eV on O1, 2.97 eV on O1, 3.35 eV on O2, 3.45 eV on O2, 3.46 eV on O2, 3.49 eV on O2, 3.54 eV on O2 and 3.55 eV on O2, in the growth that favours each. So those differences needn't be site preferences. The Cu prefers the site of Ir to that of Ba by 1.49 eV where the host is grown poorest in Ir, the site of Ir to that of Ba by 1.36 eV where it is poorest in Ba, and the site of Ir to that of Ba by 1.30 eV where it is poorest in O. At saturation the heat on Ir is 1.11 eV, with chemical potentials, counted from the elements at 0 K, of −0.44 eV for Cu and −0.70 eV for Ir, in equilibrium with O₂ gas at 1000 K and 1 bar, solid CuO from the Materials Project and solid Ba₂IrO₅ from Alexandria. That heat depends on how stable solid Ba₂IrO₅ really is, for which only a predicted structure was used. The higher the heat at saturation, the less dissolves.", "With the Cu on Ir, relaxing moves the nearest atoms: 6 O by between 0.02 Å inwards and 0.10 Å outwards. The Cu ends 0.02 Å off the site, and as nearest neighbours has 6 O at 1.94 to 2.11 Å. By the cell's stress and the host's bulk modulus, each atom of Cu would shrink the crystal by 1.5 Å³, or 10% of a mean atom's volume. The Cu has a moment of 0.57 μB. A real solute's may fluctuate or be screened, which this calculation can't show, and its size and heat depend on it. The cell has a net moment of 3.43 μB, along the solute's.", "On Ir the Cu would change the volume by −1.4 Å³, has a moment of 0.56 μB, and has 6 O at 1.94 to 2.11 Å. On Ir it would change the volume by −2.4 Å³, has a moment of 0.32 μB, and has 6 O at 1.94 to 2.08 Å. On Ir it would change the volume by −2.6 Å³, has a moment of 0.53 μB, and has 6 O at 1.98 to 2.07 Å. On Ba it would change the volume by −2.1 Å³, ends 0.93 Å off the site, has a moment of 0.39 μB, and has 3 O at 1.97 to 2.05 Å. On O1 it would change the volume by +3.1 Å³, ends 1.27 Å off the site, has next to no moment, and has 1 O at 1.95 Å.", "With the Cu on O1, a check fails. It changes the moments of atoms over 5.0 Å away by up to 0.7 μB, so the supercell has left the crystal's magnetic state. With the Cu on O2, a check fails. It changes the moments of atoms over 5.0 Å away by up to 0.4 μB, so the supercell has left the crystal's magnetic state. That bears only on a much dearer site's figure.", "No site between the atoms was calculated. Each cell was relaxed again after the Cu had been pushed 0.3 Å off its place, so that no symmetry could hold it. That lowered the cell's energy by 0.48 eV for the lone Cu on O1 and 0.45 eV for the lone Cu on O1, and the results above are for those forms. A lower form may still have been missed. Zero-point motion and the entropy of vibrations are left out.", "The remaining notes are on the crystal's structure and ground state.", "In its magnetic order, a distortion shifts atoms by up to 0.02 Å, which is averaged out in the structure that is given.", "Spin–orbit coupling takes the ground state's density of states at the Fermi level from 0.33 to 0.49 per eV per atom.", "Spin–orbit coupling takes the ground state's largest spin moment from 0.42 to 0.13 μB."]}, "run_times": {"this_property": ["Choice of a supercell: 1 s on 16 vCPUs (AMD EPYC).", "r²SCAN single point, 57 runs (56 atoms, spin-polarised): from 37 s (18 k-points) to 16 min (180 k-points) on 16 vCPUs (AMD EPYC), summing to 4.1 h.", "r²SCAN relaxation in a fixed cell, 50 runs (56 atoms, 18 k-points, spin-polarised): from 70 s (5 steps) to 7.3 min (22 steps) on 16 vCPUs (AMD EPYC), summing to 2.1 h.", "Together these used 99 vCPU-hours.", "Its runs, timed or not, include those on the perfect crystal, but not any shared ones behind its elements' energies and its competing phases."]}}